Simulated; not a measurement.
{"formula": "YNbO2(TeO3)2", "space_group": "Cmce", "property": "large polarons", "method": {"name": "r²SCAN, by Fröhlich's model and Feynman's solution of it, from the band masses, the Born charges and the vibrations at Γ", "program": "dft", "known_error": "In our tests on six simple semiconductors and halides, the electrons' coupling lay within 20% of the value that follows from measurements in five (listed by Devreese, arXiv:cond-mat/0004497) and was half of it in CuCl (whose measured phonon we took from memory), and holes, edges of d or f bands and compounds of Pb, Bi or Po weren't tested."}, "notes": ["The values leave out spin–orbit coupling.", "The remaining notes are on the crystal's structure and ground state.", "The gap in r²SCAN is typically 20 to 30% too narrow, by our tests."], "caution": "Some of these results are doubtful; see the notes after them.", "values": {"electron_frohlich_coupling": null, "electron_polaron_binding_meV": null, "electron_polaron_mass_m_e": null, "hole_frohlich_coupling": null, "hole_polaron_binding_meV": null, "hole_polaron_mass_m_e": null, "mean_longitudinal_polar_phonon_meV": null}, "structure": {"cell": {"a": 7.616, "b": 8.015, "c": 21.968}, "sites": [["Y", "8d", 0.2476, 0, 0], ["Nb", "8e", 0.25, 0.0043, 0.25], ["Te", "8f", 0, 0.1781, 0.1307], ["Te", "8f", 0, 0.1922, 0.3936], ["O", "8e", 0.25, 0.2793, 0.25], ["O", "8f", 0, 0.0153, 0.5645], ["O", "8f", 0, 0.0289, 0.2703], ["O", "8f", 0, 0.0707, 0.0555], ["O", "16g", 0.1858, 0.0403, 0.1605], ["O", "16g", 0.1902, 0.2424, 0.9432]], "relaxed_in": "r²SCAN", "starting_structure": "a calculated one from the Materials Project"}, "ground_state": {"method": "r²SCAN", "program": "dft", "energy_above_hull_meV_per_atom": 0, "magnetic_order": "none"}, "notes_on_the_results": {"notes": ["A vibration at Γ is imaginary, at 72i cm⁻¹, so the crystal would distort. That vibration's kinetic energy is 67% Nb and 30% O. The model can't be solved with that vibration. ε∞, which doesn't depend on the vibrations, is 4.59."]}, "run_times": {"this_property": ["r²SCAN DFPT Γ-point phonons, permittivity and Born charges with their ground state (48 atoms, 16 k-points, further k-points of its own for the field's response): 9 s on one H100 GPU.", "r²SCAN single point with band energies, 2 runs (48 atoms, 16 k-points, bands at 56 k-points): 37 to 46 s each on 16 vCPUs (AMD EPYC).", "Together these used 22 vCPU-minutes and 9 s of an H100."]}}